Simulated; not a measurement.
{"defect": "a vacancy of O", "passivant": "2 F", "place": "0.1 Å into the In₀.₅Ga₀.₅As from interface 1, the upper cation-terminated (001) face of In₀.₅Ga₀.₅As under Al₂O₃", "stack": "Al₂O₃ on cation-terminated In₀.₅Ga₀.₅As(001)", "series": ["the passivants of one O vacancy (at O106, a vacancy of O) in a stack of Al₂O₃ on cation-terminated In₀.₅Ga₀.₅As(001), by the passivant"], "model": "The clean cell has 262 atoms and is 11.8 × 11.7 Å in the plane. It repeats 19 Å of In₀.₅Ga₀.₅As and 13 Å of amorphous Al₂O₃, with no vacuum. The cell is a periodic stack of 19 Å of In₀.₅Ga₀.₅As(001), at its own r²SCAN lattice in the plane, and 13 Å of amorphous Al₂O₃, of about 3.2 g/cm³. The alloy is ordered, with In and Ga in alternate planes that are normal to the interface. The channel's two faces have 19 In–O, 14 Ga–O and 2 Ga–H bonds. The film has just enough oxygen to close every shell. The learned potentials NEP89 and PET-MAD melted the film and cooled it over about 140 ps, with restraints that kept the faces' chosen bonds, the layers and a small dipole, and kept it from crystallising. It was chosen from several such quenches for a clean gap and a weak field in the channel, in r²SCAN. r²SCAN made and undid 12 defects in it, to let it settle, and relaxed its atoms and its period. A real interface has many local structures, and this is only one model. The disorder of so small a cell leaves a built-in field of about 0.5 V/nm in the film, in HSE06, which shifts its levels with depth.", "method": "Plane-wave PAW DFT in our DFT code, with waves that fade out about a cutoff of 510 eV and end at 561, the one k-point (¼, ¼, ¼) and 0.01 eV of Gaussian smearing. The meta-GGA r²SCAN and the screened hybrid HSE06 each relaxed all the atoms, at a fixed lattice. The learned potential PET-MAD, which knows no charge, relaxed 52 starts of the bare defect and 64 with the passivant, and proposed their forms. Rough neutral single points, and then the relaxed states' orbitals, suggested which charges could be stable with the Fermi level between about -1.6 and 2.5 eV on HSE06's scale below. No charge past ±4 was tried, nor past ±2 in a cell that differs from the clean one only by an O atom or an added H. r²SCAN relaxed the likeliest forms, and any that were built by rule, with the charge +2, +1, 0, −1 or −2 when bare and 0, −1 or −2 with the passivant. In each charge that the bare defect or the passivated one held, it also relaxed any new form among the lowest two that another learned potential found from those forms and 32 or more distortions. For the bare and the passivated defect that search had two rounds, whose starts and forms are counted together, repeats included. The second had more and other distortions, and handed up to twice as many forms to r²SCAN. HSE06 relaxed the lowest of them, and further starts. Each charge's lowest state was then solved again with a free spin and a search for lower electronic states. A charge counts only if it stays at the defect, and its periodic images are removed by this study's own solution of Komsa and Pasquarello's model for layered dielectrics. The single points are only of the charges that HSE06 holds. So small a cell can't show a shallow level. A layer's band edges are calculated apart, in the same functional on a k-mesh, and lined up by the potential at its inner atoms. They are the bulk material's, and lack a thin layer's confinement, though a monolayer's are those of the lone sheet. A crystal's have r²SCAN's shift from spin–orbit coupling, which nothing else has, and a glass's lie in the tails of its bands. No energy has vibrations or temperature.", "known_errors": "Against 10 measured activation energies of H₂'s reaction with dangling bonds and of the H's loss, with zero-point terms, HSE06 was 0.35 eV off on average (16% of their size). That missed our marks, but beat predicting no change between like cases. The others' mean misses were: HISS 0.36 eV (17%), r²SCAN 0.39 eV (18%). At the Si and Ge of a channel, its barriers counted from H₂ in the gas were on average 0.33 eV too low (21%), and its energies to free an H atom 0.48 eV too high (18%). Some of the measured barriers count from H₂ dissolved in the oxide, which could move that first error by 0.1 eV (6%) either way. Those are all in Si, SiGe, SiC or SiO₂, and no other material's, passivant's or step's energy was checked. r²SCAN's anharmonic X–H stretches were on average 2.6% from 12 measured ones, some of them on free surfaces. That failed our check, as it did no better between like cases than predicting no change. Against 10 measured levels of dangling bonds at Si and SiC under SiO₂, HSE06 was 0.58 eV off on average (28% of the gap). That failed our check, as it did no better between like cases than predicting no change. On Si its +1/0 levels were on average 0.31 eV too low (28%), and its 0/−1 levels 0.13 eV too high (12%). On SiC those of a C adatom over a second-layer C, which may not be the measured centre, were 2.01 eV too high (62%). Against 46 measured levels of main-group defects in bulk crystals, placed in the middle of such stacks' channels, HSE06 gave a value for 43, and was 0.13 eV off on average (7% of the gap). That missed our marks, but beat predicting no change between like cases. Against 24 measured levels of transition metals placed likewise, HSE06 was 0.18 eV off on average (13% of the gap). That passed our check. Against 9 measured levels in insulators, which are less surely assigned, HSE06 gave a value for 7, and was 0.54 eV off on average (8% of the insulator's calculated gap), mostly too low. That missed our marks, but beat predicting no change between like cases. Against 36 measured valence offsets at insulators, HSE06 was 0.73 eV off on average (36% of their size), mostly too low. That missed our marks, but beat predicting no change between like cases. HSE06's isotropic hyperfine couplings were a median of 22% from 9 measured ones. That missed our marks, but beat predicting no change between like cases. This stack's HSE06 barrier for holes from In₀.₅Ga₀.₅As into amorphous Al₂O₃, as a mean over its interfaces, is 0.50 eV (19%) under one laboratory's measurement. This stack's HSE06 barrier for electrons from the valence edge of In₀.₅Ga₀.₅As into amorphous Al₂O₃, as a mean over its interfaces, is 0.08 eV (2%) under the median of 2 laboratories' measurements. A 4×4 k-mesh moved r²SCAN's formation energies of seven defects by up to 0.03 eV (about 1%) in a stack on Si that is 12 Å wide, and a Si vacancy's by 0.18 eV (about 5%) in one of 11 Å. The search for forms had one round unless the method says two, and it can miss a lower one, above all in a glass. After one round, a harder search put some charge over 0.1 eV lower in r²SCAN in 18 of 70 random defects, by 0.55 eV on average (19% of those formation energies) and up to 1.3. After two, a third round did so in 8 of 50 others, by 0.47 eV on average (23% of those formation energies) and up to 1.0. A state with fewer than two unpaired electrons had our DFT code's light search for lower electronic states, and its standard one lowered none of 180 such states. In 139 defects, VASP's r²SCAN levels on the same structures differed by 0.02 eV on average (0.8% of the first layer's HSE06 gap). In 73 cases drawn at random, a wider search from another seed found a passivated form over 0.1 eV lower in r²SCAN for 21, by up to 3.44 eV (74% of its binding energy). In 69 cases, VASP's r²SCAN binding energy on the same structures differed by 0.03 eV on average (0.5%).", "notes": ["The lone interstitial: In HSE06's charge −1 it brings the new bonds Al138–F263, O139–Al244 and Al220–O228.", "At a level outside the gap of In₀.₅Ga₀.₅As, one of the two charges would in time give its carrier to those bands. It stays at the defect here, since this thin cell's gap is wider or its own atoms hold it.", "With the passivant: In r²SCAN charge 0 lies 0.47 eV lower, by its relaxation alone, once the defect has moved to a site nearby, which isn't counted here."], "conventions": "Edges, levels and orbitals count from each functional's own valence edge of In₀.₅Ga₀.₅As, where that layer comes nearest to the bare defect, though a lone interstitial inside that layer counts from the edge at its own place. A built-in field makes that edge vary with depth, which moves any energy that changes the charge. A binding energy is what it takes to remove the passivant, and a reaction energy is negative where passivation gives energy off. An energy at an edge or at mid-gap has the Fermi level there in In₀.₅Ga₀.₅As, and each defect in its lowest held charge. Atoms keep their numbers in the clean stack, added ones follow those, and z runs across the layers. Each near atom is at its periodic image nearest the defect, so a bond may cross the cell's edge. An IAO charge is an atom's charge in our DFT code's intrinsic atomic orbitals.", "band_edges_eV": {"HSE06": {"In₀.₅Ga₀.₅As": {"valence": 0.0, "conduction": 0.52}, "amorphous Al₂O₃": {"valence": -2.36, "conduction": 3.08}}, "HISS": {"In₀.₅Ga₀.₅As": {"valence": 0.0, "conduction": 0.84}, "amorphous Al₂O₃": {"valence": -2.87, "conduction": 3.64}}, "TASK": {"In₀.₅Ga₀.₅As": {"valence": 0.0, "conduction": 0.83}, "amorphous Al₂O₃": {"valence": -1.89, "conduction": 4.22}}, "r²SCAN": {"In₀.₅Ga₀.₅As": {"valence": 0.0, "conduction": 0.19}, "amorphous Al₂O₃": {"valence": -1.74, "conduction": 2.63}}, "G₀W₀ from HSE06, in the bulk crystal, on HSE06's scale, with no like correction to the defect's levels": {"known_error": "G₀W₀'s edges aren't shown to be better than the hybrids'. It has no vertex terms or vibrations, its gap of Si is 1.41 eV, or 26% over the 1.12 measured at room temperature, and a start from r²SCAN made seven crystals' gaps 6 to 15% narrower.", "In₀.₅Ga₀.₅As": {"valence": -0.53, "conduction": 0.14}}}, "binding_energy_eV": {"against 2 free F atoms": {"with both in charge 0": {"HSE06": 8.98, "HISS": 9.27, "r²SCAN": 9.59}, "with both in charge −2": {"HSE06": 10.89, "HISS": 11.35, "r²SCAN": 11.53}, "at the valence edge": {"HSE06": 8.98, "HISS": 9.27, "r²SCAN": 9.59}, "at mid-gap": {"HSE06": 8.98, "HISS": 9.27, "r²SCAN": 9.59}, "at the conduction edge": {"HSE06": 8.98, "HISS": 9.27, "r²SCAN": 9.59}}, "against 2 separate atoms of interstitial F, as found at one place 4.3 Å into the amorphous Al₂O₃": {"at the valence edge, where HSE06 gives that the charge −1": {"HSE06": 1.33, "r²SCAN": 0.73}, "at mid-gap, where HSE06 gives that the charge −1": {"HSE06": 0.81, "r²SCAN": 0.54}, "at the conduction edge, where HSE06 gives that the charge −1": {"HSE06": 0.29, "r²SCAN": 0.35}}}, "reaction_energy_at_mid-gap_eV": {"exchanging atoms with F₂ molecules": {"HSE06": -7.42, "HISS": -7.97, "r²SCAN": -7.88}, "from 2 HF, giving off H₂": {"HSE06": -1.61, "HISS": -1.89, "r²SCAN": -2.24}}, "effect on the gap of In₀.₅Ga₀.₅As": {"bare, it is neutral across the gap; with the passivant, it is neutral across the gap": ["HSE06", "HISS", "TASK", "r²SCAN"]}, "lowest_held_charges_as_the_Fermi_level_rises_through_that_gap": {"bare": {"HSE06": ["0"], "HISS": ["0"], "TASK": ["0"], "r²SCAN": ["0"]}, "passivated": {"HSE06": ["0"], "HISS": ["0"], "TASK": ["0"], "r²SCAN": ["0"]}}, "charge_transition_levels_eV": {"bare": {"+2/+1, which are never the lowest together in HSE06": {"HSE06": -0.18, "HISS": 0.02, "TASK": -0.48}, "+2/0": {"HSE06": -0.26, "HISS": -0.13, "TASK": -0.5, "r²SCAN": -0.49}, "+1/0, which are never the lowest together in HSE06": {"HSE06": -0.33, "HISS": -0.27, "TASK": -0.53}, "0/−1, which are never the lowest together in HSE06": {"HSE06": 2.84, "HISS": 3.2, "TASK": 3.03, "r²SCAN": 2.59}, "0/−2": {"HSE06": 2.01, "HISS": 2.33, "TASK": 2.06, "r²SCAN": 1.76}, "−1/−2, which are never the lowest together in HSE06": {"HSE06": 1.18, "HISS": 1.46, "TASK": 1.09, "r²SCAN": 0.94}}, "passivated": {"0/−2": {"HSE06": 1.05, "HISS": 1.29, "TASK": 0.94, "r²SCAN": 0.79}}}, "agreement_of_the_functionals": {"spread_of_the_binding_energy_at_mid-gap": "0.61 eV, or 7% of HSE06's binding energy", "all_give_the_reaction_with_the_elements_one_sign": true}, "bare_at_mid-gap_in_HSE06": [{"charge": "0", "net_spin_moment_mu_B": 0, "atoms": [{"atom": "Al177", "bonds_angstrom": {"O235": 1.756, "O149": 1.792, "O173": 1.823, "O116": 1.865}, "bond_angles_degrees": [104.0, 107.6, 108.5, 111.3, 112.4, 112.9], "iao_charge": 1.32, "iao_charge_in_the_clean_stack": 1.35}, {"atom": "Ga104", "bonds_angstrom": {"O116": 1.964, "As95": 2.439, "As96": 2.629, "In103": 2.658}, "bond_angles_degrees": [90.0, 92.0, 111.1, 118.0, 119.3, 127.9], "iao_charge": 0.27, "iao_charge_in_the_clean_stack": 0.61}, {"atom": "In103", "bonds_angstrom": {"O115": 2.137, "Ga104": 2.658, "As93": 2.69, "As92": 2.722}, "bond_angles_degrees": [100.7, 101.2, 107.2, 109.8, 114.8, 121.4], "iao_charge": 0.43, "iao_charge_in_the_clean_stack": 0.8}, {"atom": "In99", "bonds_angstrom": {"O105": 2.091, "O111": 2.201, "As89": 2.592, "As96": 2.745}, "bond_angles_degrees": [87.2, 95.4, 104.3, 110.6, 112.8, 142.1], "iao_charge": 0.84, "iao_charge_in_the_clean_stack": 0.95}, {"atom": "O184", "bonds_angstrom": {"Al202": 1.703, "Al207": 1.795, "Al143": 2.068}, "bond_angles_degrees": [87.8, 124.8, 133.3], "iao_charge": -0.91, "iao_charge_in_the_clean_stack": -0.9}, {"atom": "Al130", "bonds_angstrom": {"O139": 1.743, "O176": 1.768, "O229": 1.789, "O182": 1.877}, "bond_angles_degrees": [95.2, 100.2, 101.7, 108.5, 125.0, 129.0], "iao_charge": 1.39, "iao_charge_in_the_clean_stack": 1.35}, {"atom": "O167", "bonds_angstrom": {"Al241": 1.783, "Al138": 1.888, "In101": 2.315}, "bond_angles_degrees": [99.6, 111.8, 133.8], "iao_charge": -0.87, "iao_charge_in_the_clean_stack": -0.89}, {"atom": "O149", "bonds_angstrom": {"Al177": 1.792, "Al138": 1.839, "Al233": 1.967}, "bond_angles_degrees": [114.4, 116.5, 124.6], "iao_charge": -0.89, "iao_charge_in_the_clean_stack": -0.9}], "distances_across_the_defect_angstrom": {"Ga104–In103": 2.66, "Al177–Ga104": 3.23, "Al177–In103": 4.09}, "new_bonds_angstrom": {"In101–O167": 2.32, "In103–Ga104": 2.66, "Al143–O184": 2.07, "O149–Al177": 1.79, "O209–Al233": 2.03}, "broken_bonds_angstrom": {"In99–O184": 2.82, "Al130–O167": 2.78, "O149–Al241": 3.04, "O167–Al210": 2.34, "O176–Al252": 3.02}, "largest_move_of_a_host_atom_angstrom": {"within 5 Å": 1.08, "beyond": 0.94}, "included_correction_for_periodic_images_eV": -0.08}], "passivated_in_HSE06": [{"charge": "0", "net_spin_moment_mu_B": 0, "atoms": [{"atom": "F263", "bonds_angstrom": {"Ga104": 1.974, "In103": 2.066}, "bond_angles_degrees": [145.7], "iao_charge": -0.51}, {"atom": "F264", "bonds_angstrom": {"Al246": 1.922, "Ga104": 2.077}, "bond_angles_degrees": [95.1], "iao_charge": -0.51}, {"atom": "Al177", "bonds_angstrom": {"O235": 1.759, "O116": 1.798, "O149": 1.8, "O173": 1.823}, "bond_angles_degrees": [104.1, 106.2, 109.7, 110.4, 112.3, 113.7], "iao_charge": 1.33, "iao_charge_in_the_clean_stack": 1.35}, {"atom": "Ga104", "bonds_angstrom": {"O116": 1.902, "F263": 1.974, "F264": 2.077, "As95": 2.394, "As96": 2.579}, "iao_charge": 0.72, "iao_charge_in_the_clean_stack": 0.61}, {"atom": "In103", "bonds_angstrom": {"F263": 2.066, "O115": 2.104, "As93": 2.574, "As92": 2.592}, "bond_angles_degrees": [88.1, 99.8, 111.0, 113.7, 115.1, 124.6], "iao_charge": 0.81, "iao_charge_in_the_clean_stack": 0.8}, {"atom": "Al130", "bonds_angstrom": {"O139": 1.741, "O176": 1.776, "O229": 1.792, "O182": 1.873}, "bond_angles_degrees": [95.1, 99.2, 100.5, 108.3, 126.3, 130.8], "iao_charge": 1.39, "iao_charge_in_the_clean_stack": 1.35}, {"atom": "O167", "bonds_angstrom": {"Al241": 1.788, "Al138": 1.898, "In101": 2.273}, "bond_angles_degrees": [100.2, 111.7, 132.9], "iao_charge": -0.87, "iao_charge_in_the_clean_stack": -0.89}, {"atom": "O149", "bonds_angstrom": {"Al177": 1.8, "Al138": 1.83, "Al233": 1.962}, "bond_angles_degrees": [115.3, 115.9, 124.4], "iao_charge": -0.89, "iao_charge_in_the_clean_stack": -0.9}], "distances_across_the_defect_angstrom": {"Al177–Ga104": 3.35, "Ga104–In103": 3.86, "Al177–In103": 4.59}, "new_bonds_angstrom": {"In101–O167": 2.27, "In103–F263": 2.07, "Ga104–F263": 1.97, "Ga104–F264": 2.08, "O149–Al177": 1.8, "O209–Al233": 2.03, "Al246–F264": 1.92}, "broken_bonds_angstrom": {"Al130–O167": 2.76, "O149–Al241": 3.03, "O167–Al210": 2.37, "O176–Al252": 2.99}, "largest_move_of_a_host_atom_angstrom": {"within 5 Å": 1.06, "beyond": 0.95}, "included_correction_for_periodic_images_eV": -0.03, "near_atoms_angstrom": {"Ga104": [0.36, 0.47, -0.53], "F263": [-0.95, -0.89, 0.04], "O116": [0.04, 1.26, 1.17], "F264": [1.98, 1.72, -0.18], "As96": [1.87, -1.38, -1.51], "Al177": [-1.29, 0.98, 2.34], "As95": [-1.01, 1.97, -1.8], "Al246": [1.8, 1.69, 1.73], "In103": [-2.1, -2.51, -0.53], "O173": [-1.22, -0.68, 3.08], "O235": [-2.84, 1.36, 1.6], "O162": [3.11, 0.4, 1.72], "O115": [-2.25, -3.04, 1.5], "In101": [-2.33, 3.33, 0.27], "Al170": [-2.15, -2.21, 3.09], "O149": [-1.12, 2.1, 3.74], "O256": [1.1, 3.32, 2.86], "As92": [-3.95, -1.28, -1.87], "In83": [3.36, 0.1, -3.12], "O109": [3.25, 2.86, 1.74], "As93": [-0.8, -4.29, -1.85], "Al241": [-0.09, 4.45, 2.14], "In97": [3.78, 3.32, -0.21], "Al233": [0.7, 2.25, 4.46], "O167": [-1.83, 4.12, 2.34], "As94": [2.09, 4.54, -1.87], "O229": [-1.41, -3.5, 4.1], "As91": [5.02, 1.81, -2.01], "Al138": [-2.24, 3.5, 4.09], "O182": [0.25, -5.74, 3.08], "Al130": [-1.46, -5.24, 3.66], "O176": [-3.03, -5.28, 2.83], "O139": [-1.65, 5.17, 4.76]}}, {"charge": "−2", "net_spin_moment_mu_B": 0, "atoms": [{"atom": "F263", "bonds_angstrom": {"Al177": 1.725}, "iao_charge": -0.55}, {"atom": "F264", "bonds_angstrom": {"Al246": 1.767, "In97": 2.315}, "bond_angles_degrees": [120.9], "iao_charge": -0.55}, {"atom": "Al177", "bonds_angstrom": {"F263": 1.725, "O235": 1.735, "O116": 1.76, "O173": 1.781}, "bond_angles_degrees": [93.8, 93.8, 106.9, 113.1, 118.1, 129.2], "iao_charge": 1.39, "iao_charge_in_the_clean_stack": 1.35}, {"atom": "Ga104", "bonds_angstrom": {"O116": 1.932, "As95": 2.468, "As96": 2.506, "In103": 2.672}, "bond_angles_degrees": [90.3, 99.2, 102.9, 113.9, 123.8, 125.6], "iao_charge": 0.26, "iao_charge_in_the_clean_stack": 0.61}, {"atom": "In103", "bonds_angstrom": {"O115": 2.19, "As93": 2.671, "Ga104": 2.672, "As92": 2.729}, "bond_angles_degrees": [100.3, 103.3, 106.0, 109.9, 111.5, 124.7], "iao_charge": 0.47, "iao_charge_in_the_clean_stack": 0.8}, {"atom": "O109", "bonds_angstrom": {"Al188": 1.843, "Al143": 1.976, "In97": 2.157}, "bond_angles_degrees": [102.4, 116.8, 133.0], "iao_charge": -0.85, "iao_charge_in_the_clean_stack": -0.86}, {"atom": "Al246", "bonds_angstrom": {"F264": 1.767, "O162": 1.805, "O116": 1.835, "O209": 1.843, "O256": 1.881}, "iao_charge": 1.33, "iao_charge_in_the_clean_stack": 1.3}, {"atom": "Al188", "bonds_angstrom": {"O109": 1.843, "O200": 1.853, "O231": 1.856, "O159": 1.885, "O256": 1.995}, "iao_charge": 1.28, "iao_charge_in_the_clean_stack": 1.27}], "distances_across_the_defect_angstrom": {"Ga104–In103": 2.67, "Al177–Ga104": 3.07, "Al177–In103": 3.47}, "new_bonds_angstrom": {"In97–F264": 2.32, "In103–Ga104": 2.67, "O109–Al143": 1.98, "Al177–F263": 1.73, "O209–Al233": 2.08, "Al246–F264": 1.77}, "broken_bonds_angstrom": {"O109–Al246": 2.96, "Al188–O203": 2.88}, "largest_move_of_a_host_atom_angstrom": {"within 5 Å": 1.02, "beyond": 0.25}, "localised_orbitals": [{"eV": 0.09, "spin": "both", "filling": 1.0, "share_on_the_near_atoms": 0.4, "largest_shares": {"In103": 0.13, "Ga104": 0.13, "As93": 0.11, "As96": 0.08}}], "included_correction_for_periodic_images_eV": 0.18}], "higher_forms_with_the_passivant": {"charge 0": {"r²SCAN": [{"eV_higher": 0.28, "net_spin_moment_mu_B": 0, "new_bonds_angstrom": {"In97–F264": 2.34, "In103–F263": 2.16, "Ga104–F264": 1.94, "Al177–F263": 1.79, "Al246–F264": 2.07}}, {"eV_higher": 0.98, "net_spin_moment_mu_B": 0, "new_bonds_angstrom": {"In103–F263": 2.15, "In103–F264": 2.27, "Ga104–F263": 1.95, "Al177–F264": 1.75}}]}, "charge −2": {"r²SCAN": [{"eV_higher": 0.68, "net_spin_moment_mu_B": 0, "new_bonds_angstrom": {"In97–F264": 2.26, "In103–Ga104": 2.64, "O109–Al143": 2.01, "O149–Al177": 1.97, "Al170–F263": 1.85, "O209–Al233": 1.98, "Al246–F264": 1.76}, "broken_bonds_angstrom": {"O109–Al246": 2.81, "O165–Al213": 2.6, "Al188–O203": 2.78}}]}}, "charges_tried_and_not_held_with_the_passivant": {"HSE06": {"−1": "the charge or a change of bonds went elsewhere in the stack"}, "r²SCAN": {"−1": "an electron lay in the stack's own empty states, wholly or in part"}}, "run_times": ["r²SCAN relaxation in our DFT code, 55 runs (261 to 263 atoms): 170 to 4,405 s each on 16 vCPUs (AMD EPYC, Intel Xeon, Intel Xeon 6975P-C, Intel Xeon Platinum 8259CL).", "search of the defect's forms with the learned potential PET-MAD, 6 runs (261 to 263 atoms): 267 to 593 s each on 16 vCPUs (AMD EPYC, Intel Xeon).", "r²SCAN single point with a search for lower states in our DFT code, 8 runs (261 to 263 atoms): 114 to 734 s each on 32 vCPUs (AMD EPYC, AMD EPYC 9755, Intel Xeon).", "r²SCAN rough single points on the proposed forms in our DFT code, 15 runs (261 to 263 atoms): 161 to 630 s each on 16 vCPUs (AMD EPYC, AMD EPYC 9755, Intel Xeon, Intel Xeon 6975P-C).", "relaxations with a learned potential, and not DFT, 13 runs (261 to 263 atoms): 5 to 28 s each on one shared H100.", "HSE06 relaxation in our DFT code, 13 runs (261 to 263 atoms): 255 to 1,384 s each on 32 vCPUs (AMD EPYC, AMD EPYC 9755, Intel Xeon).", "HSE06 single point with a search for lower states in our DFT code (262 atoms): 55 s on one H200.", "HSE06 single point with a search for lower states in our DFT code, 8 runs (261 to 263 atoms): 54 to 107 s each on one H100.", "HISS single point with a search for lower states in our DFT code, 8 runs (261 to 263 atoms): 68 to 122 s each on one H100.", "TASK single point with a search for lower states in our DFT code, 8 runs (261 to 263 atoms): 143 to 376 s each on 32 vCPUs (AMD EPYC, Intel Xeon)."]}